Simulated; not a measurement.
{"formula": "CuAlCr4S8", "space_group": "F-43m", "property": "refractive index and optical absorption", "method": {"name": "r²SCAN by independent particles, moved to HSE06's gap, without excitons, local fields, phonons or spin–orbit coupling", "program": "dft", "known_error": "We have no test on magnets, and in our tests on 54 other crystals with direct gaps over 1.2 eV, it missed the refractive index measured below the gap by 3% on average."}, "notes": ["In a magnet one shift for all transitions is crude, and those within an ion's own shell, which colour many such crystals, are missing. Its magnetic order, with its orbitals, has less symmetry than the given structure, and so adds to any difference between polarisations. Domains, or warmth, would average that part out.", "HSE06 can open a false gap in a magnetic chalcogenide, pnictide or intermetallic compound of V, Cr, Fe, Co or Ni that is really a metal, or make a real gap far too wide: in one of our tests three times the measured one.", "The onsets share the error of HSE06's gap. In our tests on 44 magnetic insulators of 3d metals, HSE06 missed the measured gap, mostly an edge of absorption, by 0.7 eV on average, and was usually too wide.", "The remaining notes are on the crystal's structure and ground state.", "r²SCAN can choose the wrong magnetic order, or give one to a crystal that really has none."], "caution": "Some of these results are doubtful; see the notes after them.", "values": {"refractive_index_at_long_wavelengths": 2.89, "electronic_permittivity": 8.34, "refractive_index_at_589_nm": 3.36, "abbe_number": null, "onset_of_direct_absorption_at_1_per_μm_eV": 2.25, "onset_above_band_gap_eV": 0.13, "onset_of_direct_absorption_at_10_per_μm_eV": 2.58, "direct_absorption_at_589_nm_per_μm": 0, "efficiency_of_an_ideal_solar_cell_0.5_μm_thick_by_direct_absorption_percent": 17.2}, "structure": {"cell": {"a": 9.936}, "sites": [["Cu", "4a", 0, 0, 0], ["Al", "4c", 0.25, 0.25, 0.25], ["Cr", "16e", 0.6281, 0.6281, 0.6281], ["S", "16e", 0.3819, 0.3819, 0.3819], ["S", "16e", 0.8667, 0.8667, 0.8667]], "relaxed_in": "r²SCAN", "starting_structure": "a calculated one from the Materials Project"}, "ground_state": {"method": "r²SCAN", "program": "dft", "energy_above_hull_meV_per_atom": 0, "magnetic_order": "antiferromagnetic"}, "notes_on_the_results": {"notes": ["Every transition is moved up by 0.79 eV, which makes the least direct gap 2.12 eV, as in HSE06. That is also its band gap.", "The transition across r²SCAN's least direct gap is weak: its Kane energy 2|p|²/m is 0.27 eV, as a mean over polarisations. That is summed over the 3 transitions within about 0.03 eV of the lowest. The first transition at that point whose mean Kane energy is 1 eV or more lies 0.83 eV higher.", "Some polarisation reaches 1 per μm at 2.14 eV, and at 2.33 eV all of them do, a spread of 0.19 eV.", "Up to 9 eV, the mean ε₂, smoothed, has peaks of 10 at 3.2 eV, 9.5 at 4.6 eV and 8.1 at 6.2 eV.", "The mean index rises by 0.7205 from 656 to 486 nm, for an Abbe number of 3.3, which doesn't count, since the crystal absorbs at or near those wavelengths.", "Sunlight (AM1.5G) offers 12.0 mA/cm² above the band gap of 2.12 eV, of which a film 500 nm thick on a mirror, with no reflection at its front, absorbs 10.3. With only the radiative loss of a perfect absorber with that gap, a film's efficiency would be 17.2%.", "The order of its spins splits polarisations that the given structure makes alike, so the spread of the onsets is unsure, and the birefringence may owe something to that order.", "The remaining notes are on the crystal's structure and ground state.", "Without a U, the gap in r²SCAN of a compound with moments on an open d shell can be several times too narrow."]}, "run_times": {"this_property": ["HSE06 single point with band energies (28 atoms, 3×3×3 k-mesh, bands at 6 k-points, spin-polarised): 2.0 min on 32 vCPUs (Intel Xeon).", "r²SCAN single point with independent-particle optics, 2 runs (28 atoms, 108 k-points, spin-polarised): 86 s (1 k-point for the optics, 78 empty bands) and 15 min (138 empty bands) on 16 vCPUs (AMD EPYC).", "Together these used 5.6 vCPU-hours."]}}